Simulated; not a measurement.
{"material": "amorphous Ta₂Ti₂O₉ on GaN", "family": "amorphous insulators on GaN and silicon carbide", "design": {"channel": "GaN", "host": "Ta", "guest": "Ti", "share": 0.5, "nitrogen": 0}, "what": "one periodic stack of amorphous Ta₂Ti₂O₉ and GaN(0001), with two interfaces", "formula": "Ga120Ta16Ti16H18N120O81", "method": "Quenched from the melt with the learned potential PET-MAD, and partly relaxed in r²SCAN with the channel's inner planes held. The barriers use this stack's line-up, HSE06 edges for the channel, and dielectric-dependent PBE0 edges for the vibrating glass. The channel is two mirrored halves, whose backs are capped with hydrogen and face each other across a gap.", "check_against_measurements": {"summary": "Barriers for holes were compared with 18 photoemission values from three groups, mostly of simple oxides on GaN. A change of insulator within one group's values was 0.63 eV off, against 1.03 eV for predicting no change, but among the metal oxides alone it was hardly better than predicting no change. Barriers for electrons failed the same check (1.6 eV off, no better than no change), and oxynitrides, the interface's own dipole and the other properties are unchecked.", "properties": {"barrier for holes": {"bar": "missed, with an error in a change of 0.63 eV, where 0.5 was allowed and predicting no change gives 1.03", "least_change_taken_as_resolved": "0.65 eV"}}, "failed": {"barrier for electrons": "an error in a change of 1.63 eV, against a bar of 0.50 and 1.60 for predicting no change"}}, "caveats": ["The hybrid's gaps of these glasses can miss those of real films by about 2 eV either way. Silica's is 9.9 eV against a measured 8.9 (Afanas'ev and Stesmans, 2000), and MgO's barriers on GaN are 2.3 eV for holes and 0.1 for electrons, against a measured 1.2 and 2.8 (Supardan and colleagues, 2019)."], "caution": "Some of these results are doubtful; see the notes after them.", "against_photoemission": "This very pair wasn't compared. In the check's Ta₂O₅ on GaN, the insulator's conduction edge over the channel's valence edge is 0.78 eV above one group's measured value, and the barrier for holes is 0.44 eV above one group's measured value. In the check's TiO₂ on GaN, the insulator's conduction edge over the channel's valence edge is 0.53 eV above one group's measured value, and the barrier for holes is 0.34 eV above one group's measured value. This design may miss by another amount.", "quench_ps": 13.8, "barriers_ev": {"electrons": 0.883, "holes": 1.114}, "r2scan_gap_at_one_k_point_ev": 2.297, "largest_force_left_ev_angstrom": 0.208, "structure_from_learned_potential": {"lattice_angstrom": [[9.567, 5.524, 0.0], [-9.567, 5.524, 0.0], [0.0, 0.0, 44.887]], "sites_fractional": [["Ga", 0.9956, 0.5007, 0.6246], ["Ga", 0.1667, 0.8403, 0.6246], ["Ga", 0.9957, 0.9979, 0.6271], ["Ga", 0.1625, 0.335, 0.6249], ["Ga", 0.3296, 0.6686, 0.6223], ["Ga", 0.3341, 0.1699, 0.6237], ["Ga", 0.4923, 0.5009, 0.6247], ["Ga", 0.6637, 0.8346, 0.6244], ["Ga", 0.4957, 0.9992, 0.6266], ["Ga", 0.6644, 0.3373, 0.6251], ["Ga", 0.8373, 0.6687, 0.6262], ["Ga", 0.8326, 0.167, 0.6245], ["N", 0.1618, 0.6699, 0.6112], ["N", 0.3348, 0.0033, 0.6101], ["N", 0.1634, 0.1671, 0.6122], ["N", 0.3288, 0.5007, 0.6096], ["N", 0.4972, 0.8356, 0.61], ["N", 0.4981, 0.338, 0.61], ["N", 0.6658, 0.6661, 0.6127], ["N", 0.8315, 0.9999, 0.611], ["N", 0.6634, 0.1672, 0.6125], ["N", 0.8309, 0.5011, 0.6104], ["N", 0.9995, 0.836, 0.6101], ["N", 0.9974, 0.3348, 0.6098], ["Ga", 0.1654, 0.6672, 0.5672], ["Ga", 0.3339, 0.0002, 0.5671], ["Ga", 0.1657, 0.1662, 0.5679], ["Ga", 0.3328, 0.4995, 0.5666], ["Ga", 0.5, 0.8344, 0.5669], ["Ga", 0.5, 0.3341, 0.567], ["Ga", 0.667, 0.6663, 0.568], ["Ga", 0.8338, 0.0001, 0.5675], ["Ga", 0.6659, 0.1665, 0.568], ["Ga", 0.833, 0.5004, 0.5673], ["Ga", 0.9999, 0.8339, 0.5673], ["Ga", 0.9998, 0.3336, 0.567], ["N", 0.0, 0.5, 0.553], ["N", 0.1667, 0.8333, 0.553], ["N", 0.0, 0.0, 0.553], ["N", 0.1667, 0.3333, 0.553], ["N", 0.3333, 0.6667, 0.553], ["N", 0.3333, 0.1667, 0.553], ["N", 0.5, 0.5, 0.553], ["N", 0.6667, 0.8333, 0.553], ["N", 0.5, 0.0, 0.553], ["N", 0.6667, 0.3333, 0.553], ["N", 0.8333, 0.6667, 0.553], ["N", 0.8333, 0.1667, 0.553], ["Ga", 0.0, 0.5, 0.5093], ["Ga", 0.1667, 0.8333, 0.5093], ["Ga", 0.0, 0.0, 0.5093], ["Ga", 0.1667, 0.3333, 0.5093], ["Ga", 0.3333, 0.6667, 0.5093], ["Ga", 0.3333, 0.1667, 0.5093], ["Ga", 0.5, 0.5, 0.5093], ["Ga", 0.6667, 0.8333, 0.5093], ["Ga", 0.5, 0.0, 0.5093], ["Ga", 0.6667, 0.3333, 0.5093], ["Ga", 0.8333, 0.6667, 0.5093], ["Ga", 0.8333, 0.1667, 0.5093], ["N", 0.1667, 0.6667, 0.4951], ["N", 0.3333, 1.0, 0.4951], ["N", 0.1667, 0.1667, 0.4951], ["N", 0.3333, 0.5, 0.4951], ["N", 0.5, 0.8333, 0.4951], ["N", 0.5, 0.3333, 0.4951], ["N", 0.6667, 0.6667, 0.4951], ["N", 0.8333, 1.0, 0.4951], ["N", 0.6667, 0.1667, 0.4951], ["N", 0.8333, 0.5, 0.4951], ["N", 0.0, 0.8333, 0.4951], ["N", 1.0, 0.3333, 0.4951], ["Ga", 0.1667, 0.6667, 0.4515], ["Ga", 0.3333, 1.0, 0.4515], ["Ga", 0.1667, 0.1667, 0.4515], ["Ga", 0.3333, 0.5, 0.4515], ["Ga", 0.5, 0.8333, 0.4515], ["Ga", 0.5, 0.3333, 0.4515], ["Ga", 0.6667, 0.6667, 0.4515], ["Ga", 0.8333, 1.0, 0.4515], ["Ga", 0.6667, 0.1667, 0.4515], ["Ga", 0.8333, 0.5, 0.4515], ["Ga", 0.0, 0.8333, 0.4515], ["Ga", 1.0, 0.3333, 0.4515], ["N", 0.0, 0.5, 0.4372], ["N", 0.1667, 0.8333, 0.4372], ["N", 0.0, 0.0, 0.4372], ["N", 0.1667, 0.3333, 0.4372], ["N", 0.3333, 0.6667, 0.4372], ["N", 0.3333, 0.1667, 0.4372], ["N", 0.5, 0.5, 0.4372], ["N", 0.6667, 0.8333, 0.4372], ["N", 0.5, 0.0, 0.4372], ["N", 0.6667, 0.3333, 0.4372], ["N", 0.8333, 0.6667, 0.4372], ["N", 0.8333, 0.1667, 0.4372], ["Ga", 0.0, 0.5, 0.3936], ["Ga", 0.1667, 0.8333, 0.3936], ["Ga", 0.0, 0.0, 0.3936], ["Ga", 0.1667, 0.3333, 0.3936], ["Ga", 0.3333, 0.6667, 0.3936], ["Ga", 0.3333, 0.1667, 0.3936], ["Ga", 0.5, 0.5, 0.3936], ["Ga", 0.6667, 0.8333, 0.3936], ["Ga", 0.5, 0.0, 0.3936], ["Ga", 0.6667, 0.3333, 0.3936], ["Ga", 0.8333, 0.6667, 0.3936], ["Ga", 0.8333, 0.1667, 0.3936], ["N", 0.1667, 0.6667, 0.3794], ["N", 0.3333, 1.0, 0.3794], ["N", 0.1667, 0.1667, 0.3794], ["N", 0.3333, 0.5, 0.3794], ["N", 0.5, 0.8333, 0.3794], ["N", 0.5, 0.3333, 0.3794], ["N", 0.6667, 0.6667, 0.3794], ["N", 0.8333, 1.0, 0.3794], ["N", 0.6667, 0.1667, 0.3794], ["N", 0.8333, 0.5, 0.3794], ["N", 0.0, 0.8333, 0.3794], ["N", 1.0, 0.3333, 0.3794], ["H", 0.3333, 1.0, 0.3566], ["H", 0.1667, 0.1667, 0.3566], ["H", 0.3333, 0.5, 0.3566], ["H", 0.5, 0.8333, 0.3566], ["H", 0.6667, 0.6667, 0.3566], ["H", 0.6667, 0.1667, 0.3566], ["H", 0.8333, 0.5, 0.3566], ["H", 0.0, 0.8333, 0.3566], ["H", 1.0, 0.3333, 0.3566], ["Ga", 0.0073, 0.5045, 0.0028], ["Ga", 0.1693, 0.8364, 0.0023], ["Ga", 0.0043, 0.0, 0.9991], ["Ga", 0.1664, 0.3359, 0.0037], ["Ga", 0.3355, 0.6715, 0.9989], ["Ga", 0.3345, 0.1743, 0.9987], ["Ga", 0.4976, 0.5031, 0.0011], ["Ga", 0.6659, 0.8351, 0.0016], ["Ga", 0.5015, 0.0006, 0.9988], ["Ga", 0.6657, 0.3313, 0.9997], ["Ga", 0.8323, 0.6687, 0.0004], ["Ga", 0.8366, 0.1723, 0.9994], ["N", 0.1714, 0.6713, 0.016], ["N", 0.3371, 0.0077, 0.013], ["N", 0.1655, 0.1662, 0.0147], ["N", 0.3318, 0.5053, 0.0155], ["N", 0.4998, 0.836, 0.0149], ["N", 0.5027, 0.3374, 0.0142], ["N", 0.6664, 0.668, 0.0147], ["N", 0.8375, 0.0038, 0.0125], ["N", 0.6684, 0.1662, 0.0141], ["N", 0.8344, 0.5009, 0.0127], ["N", 0.9998, 0.8334, 0.0148], ["N", 0.9986, 0.3345, 0.016], ["Ga", 0.1683, 0.6674, 0.0586], ["Ga", 0.3348, 0.0019, 0.0572], ["Ga", 0.1666, 0.1658, 0.058], ["Ga", 0.3335, 0.5017, 0.0583], ["Ga", 0.4992, 0.8335, 0.0579], ["Ga", 0.5002, 0.3336, 0.0576], ["Ga", 0.6665, 0.6666, 0.0581], ["Ga", 0.8345, 0.0011, 0.0571], ["Ga", 0.6669, 0.1661, 0.0575], ["Ga", 0.833, 0.4999, 0.0574], ["Ga", 0.9999, 0.8335, 0.058], ["Ga", 0.9993, 0.3329, 0.0587], ["N", 0.0, 0.5, 0.0721], ["N", 0.1667, 0.8333, 0.0721], ["N", 0.0, 0.0, 0.0721], ["N", 0.1667, 0.3333, 0.0721], ["N", 0.3333, 0.6667, 0.0721], ["N", 0.3333, 0.1667, 0.0721], ["N", 0.5, 0.5, 0.0721], ["N", 0.6667, 0.8333, 0.0721], ["N", 0.5, 0.0, 0.0721], ["N", 0.6667, 0.3333, 0.0721], ["N", 0.8333, 0.6667, 0.0721], ["N", 0.8333, 0.1667, 0.0721], ["Ga", 0.0, 0.5, 0.1157], ["Ga", 0.1667, 0.8333, 0.1157], ["Ga", 0.0, 0.0, 0.1157], ["Ga", 0.1667, 0.3333, 0.1157], ["Ga", 0.3333, 0.6667, 0.1157], ["Ga", 0.3333, 0.1667, 0.1157], ["Ga", 0.5, 0.5, 0.1157], ["Ga", 0.6667, 0.8333, 0.1157], ["Ga", 0.5, 0.0, 0.1157], ["Ga", 0.6667, 0.3333, 0.1157], ["Ga", 0.8333, 0.6667, 0.1157], ["Ga", 0.8333, 0.1667, 0.1157], ["N", 0.1667, 0.6667, 0.13], ["N", 0.3333, 1.0, 0.13], ["N", 0.1667, 0.1667, 0.13], ["N", 0.3333, 0.5, 0.13], ["N", 0.5, 0.8333, 0.13], ["N", 0.5, 0.3333, 0.13], ["N", 0.6667, 0.6667, 0.13], ["N", 0.8333, 1.0, 0.13], ["N", 0.6667, 0.1667, 0.13], ["N", 0.8333, 0.5, 0.13], ["N", 0.0, 0.8333, 0.13], ["N", 1.0, 0.3333, 0.13], ["Ga", 0.1667, 0.6667, 0.1736], ["Ga", 0.3333, 1.0, 0.1736], ["Ga", 0.1667, 0.1667, 0.1736], ["Ga", 0.3333, 0.5, 0.1736], ["Ga", 0.5, 0.8333, 0.1736], ["Ga", 0.5, 0.3333, 0.1736], ["Ga", 0.6667, 0.6667, 0.1736], ["Ga", 0.8333, 1.0, 0.1736], ["Ga", 0.6667, 0.1667, 0.1736], ["Ga", 0.8333, 0.5, 0.1736], ["Ga", 0.0, 0.8333, 0.1736], ["Ga", 1.0, 0.3333, 0.1736], ["N", 0.0, 0.5, 0.1878], ["N", 0.1667, 0.8333, 0.1878], ["N", 0.0, 0.0, 0.1878], ["N", 0.1667, 0.3333, 0.1878], ["N", 0.3333, 0.6667, 0.1878], ["N", 0.3333, 0.1667, 0.1878], ["N", 0.5, 0.5, 0.1878], ["N", 0.6667, 0.8333, 0.1878], ["N", 0.5, 0.0, 0.1878], ["N", 0.6667, 0.3333, 0.1878], ["N", 0.8333, 0.6667, 0.1878], ["N", 0.8333, 0.1667, 0.1878], ["Ga", 0.0, 0.5, 0.2314], ["Ga", 0.1667, 0.8333, 0.2314], ["Ga", 0.0, 0.0, 0.2314], ["Ga", 0.1667, 0.3333, 0.2314], ["Ga", 0.3333, 0.6667, 0.2314], ["Ga", 0.3333, 0.1667, 0.2314], ["Ga", 0.5, 0.5, 0.2314], ["Ga", 0.6667, 0.8333, 0.2314], ["Ga", 0.5, 0.0, 0.2314], ["Ga", 0.6667, 0.3333, 0.2314], ["Ga", 0.8333, 0.6667, 0.2314], ["Ga", 0.8333, 0.1667, 0.2314], ["N", 0.1667, 0.6667, 0.2457], ["N", 0.3333, 1.0, 0.2457], ["N", 0.1667, 0.1667, 0.2457], ["N", 0.3333, 0.5, 0.2457], ["N", 0.5, 0.8333, 0.2457], ["N", 0.5, 0.3333, 0.2457], ["N", 0.6667, 0.6667, 0.2457], ["N", 0.8333, 1.0, 0.2457], ["N", 0.6667, 0.1667, 0.2457], ["N", 0.8333, 0.5, 0.2457], ["N", 0.0, 0.8333, 0.2457], ["N", 1.0, 0.3333, 0.2457], ["H", 0.3333, 1.0, 0.2684], ["H", 0.1667, 0.1667, 0.2684], ["H", 0.3333, 0.5, 0.2684], ["H", 0.5, 0.8333, 0.2684], ["H", 0.6667, 0.6667, 0.2684], ["H", 0.6667, 0.1667, 0.2684], ["H", 0.8333, 0.5, 0.2684], ["H", 0.0, 0.8333, 0.2684], ["H", 1.0, 0.3333, 0.2684], ["O", 0.6051, 0.6754, 0.7558], ["O", 0.056, 0.6242, 0.7947], ["Ta", 0.4272, 0.6647, 0.758], ["Ta", 0.3195, 0.0328, 0.692], ["O", 0.4959, 0.8555, 0.7682], ["Ta", 0.4492, 0.0008, 0.7652], ["O", 0.464, 0.4035, 0.9075], ["O", 0.896, 0.4867, 0.8499], ["O", 0.9819, 0.9677, 0.6672], ["O", 0.7138, 0.6828, 0.851], ["O", 0.794, 0.6641, 0.7877], ["Ti", 0.5351, 0.8663, 0.6903], ["O", 0.9385, 0.2113, 0.901], ["O", 0.9795, 0.4758, 0.6655], ["O", 0.4422, 0.4759, 0.6667], ["O", 0.5181, 0.9992, 0.9576], ["O", 0.8617, 0.1815, 0.6651], ["O", 0.4034, 0.1436, 0.7753], ["O", 0.8684, 0.2198, 0.9582], ["Ti", 0.7341, 0.629, 0.7433], ["O", 0.6507, 0.0824, 0.809], ["O", 0.2198, 0.3132, 0.8311], ["O", 0.2869, 0.7142, 0.9051], ["O", 0.6545, 0.0044, 0.9133], ["O", 0.2036, 0.7103, 0.8423], ["Ta", 0.9765, 0.3365, 0.6881], ["O", 0.8488, 0.8941, 0.9054], ["Ta", 0.4042, 0.2969, 0.7582], ["Ta", 0.8441, 0.7689, 0.8208], ["Ti", 0.4158, 0.2504, 0.8804], ["O", 0.6472, 0.2927, 0.9596], ["O", 0.4526, 0.5011, 0.9619], ["O", 0.5004, 0.4096, 0.8541], ["Ta", 0.1367, 0.3339, 0.749], ["O", 0.8894, 0.6889, 0.6654], ["O", 0.8157, 0.369, 0.7932], ["O", 0.4412, 0.6924, 0.7123], ["O", 0.3994, 0.9718, 0.7244], ["Ti", 0.3021, 0.6611, 0.8663], ["Ti", 0.5256, 0.8138, 0.9341], ["O", 0.8932, 0.5587, 0.7466], ["O", 0.8231, 0.6843, 0.9592], ["O", 0.0381, 0.8349, 0.8268], ["Ti", 0.7681, 0.3788, 0.7539], ["O", 0.3236, 0.658, 0.6635], ["Ta", 0.3952, 0.4628, 0.8251], ["Ta", 0.9944, 0.8347, 0.692], ["O", 0.7097, 0.0359, 0.8564], ["O", 0.0737, 0.3925, 0.7793], ["Ta", 0.6073, 0.1609, 0.9299], ["O", 0.6324, 0.8356, 0.6645], ["Ta", 0.0248, 0.3445, 0.9352], ["O", 0.8202, 0.9194, 0.8121], ["O", 0.6371, 0.15, 0.7543], ["O", 0.4667, 0.4058, 0.794], ["Ti", 0.5307, 0.3847, 0.6866], ["Ti", 0.3158, 0.5284, 0.687], ["Ta", 0.153, 0.6797, 0.9349], ["O", 0.0938, 0.747, 0.7138], ["Ti", 0.334, 0.3593, 0.9399], ["O", 0.3436, 0.706, 0.9574], ["Ta", 0.8286, 0.0956, 0.818], ["O", 0.0635, 0.5157, 0.9626], ["O", 0.643, 0.8286, 0.961], ["O", 0.1575, 0.4685, 0.8637], ["O", 0.4712, 0.9762, 0.6686], ["O", 0.3797, 0.9392, 0.8113], ["O", 0.2042, 0.2166, 0.7641], ["O", 0.6757, 0.9748, 0.7167], ["O", 0.4498, 0.8531, 0.8631], ["O", 0.9552, 0.0869, 0.857], ["O", 0.434, 0.5964, 0.8579], ["Ta", 0.5195, 0.0158, 0.8418], ["O", 0.156, 0.3354, 0.9626], ["O", 0.7469, 0.5631, 0.8971], ["O", 0.1672, 0.8127, 0.9621], ["O", 0.6535, 0.3656, 0.6651], ["O", 0.4287, 0.2465, 0.7171], ["O", 0.4539, 0.1497, 0.9121], ["O", 0.1666, 0.0117, 0.7112], ["O", 0.0082, 0.4948, 0.912], ["O", 0.347, 0.4515, 0.7419], ["O", 0.639, 0.533, 0.7092], ["O", 0.38, 0.5897, 0.7982], ["O", 0.5578, 0.6977, 0.9085], ["O", 0.853, 0.1161, 0.7759], ["Ti", 0.1717, 0.7976, 0.8114], ["Ti", 0.106, 0.6869, 0.7495], ["O", 0.7389, 0.2963, 0.9007], ["O", 0.156, 0.362, 0.6658], ["O", 0.185, 0.359, 0.9107], ["O", 0.9582, 0.2809, 0.8315], ["O", 0.3225, 0.2146, 0.9594], ["Ti", 0.8101, 0.029, 0.8894], ["Ta", 0.9299, 0.8204, 0.9318], ["Ta", 0.1093, 0.277, 0.8683], ["O", 0.4795, 0.148, 0.8562], ["O", 0.8659, 0.7872, 0.7242], ["O", 0.1876, 0.8895, 0.6651], ["O", 0.6241, 0.4079, 0.7554], ["O", 0.3714, 0.1834, 0.6643], ["O", 0.2169, 0.8576, 0.7701], ["Ti", 0.9665, 0.4481, 0.8148], ["O", 0.2341, 0.1978, 0.8789], ["O", 0.0377, 0.748, 0.9137], ["O", 0.9836, 0.1991, 0.7243], ["Ti", 0.8485, 0.4762, 0.8888], ["Ti", 0.5882, 0.579, 0.8842], ["Ti", 0.7879, 0.1237, 0.7383], ["O", 0.1507, 0.4552, 0.7132], ["O", 0.8369, 0.3083, 0.7207], ["O", 0.2424, 0.6416, 0.7515], ["O", 0.0156, 0.9686, 0.958]]}, "structure_after_r2scan": {"lattice_angstrom": [[9.567, 5.524, 0.0], [-9.567, 5.524, 0.0], [0.0, 0.0, 44.887]], "sites_fractional": [["Ga", 0.9967, 0.4974, 0.6255], ["Ga", 0.1687, 0.8374, 0.625], ["Ga", 0.9974, 0.9942, 0.6279], ["Ga", 0.1643, 0.3325, 0.6248], ["Ga", 0.3312, 0.6655, 0.623], ["Ga", 0.3354, 0.1665, 0.6242], ["Ga", 0.4945, 0.4974, 0.6252], ["Ga", 0.6651, 0.8317, 0.6243], ["Ga", 0.4973, 0.9957, 0.6269], ["Ga", 0.6657, 0.3337, 0.625], ["Ga", 0.8401, 0.6662, 0.6263], ["Ga", 0.835, 0.1647, 0.6247], ["N", 0.1634, 0.6666, 0.6117], ["N", 0.3365, 0.0007, 0.6103], ["N", 0.1647, 0.1639, 0.6125], ["N", 0.3315, 0.4985, 0.61], ["N", 0.4983, 0.8325, 0.6102], ["N", 0.4993, 0.335, 0.6102], ["N", 0.6677, 0.6633, 0.6128], ["N", 0.8337, 0.9971, 0.6113], ["N", 0.6651, 0.164, 0.6125], ["N", 0.8327, 0.4981, 0.6107], ["N", 0.0018, 0.8338, 0.6103], ["N", 0.9993, 0.3329, 0.6099], ["Ga", 0.1655, 0.6667, 0.5676], ["Ga", 0.3341, 1.0, 0.5672], ["Ga", 0.1657, 0.1657, 0.5681], ["Ga", 0.3331, 0.4994, 0.5669], ["Ga", 0.5, 0.8341, 0.5671], ["Ga", 0.5, 0.3338, 0.5671], ["Ga", 0.6672, 0.6659, 0.5681], ["Ga", 0.8342, 0.9998, 0.5677], ["Ga", 0.6661, 0.166, 0.5681], ["Ga", 0.8335, 0.5001, 0.5675], ["Ga", 0.0002, 0.8338, 0.5675], ["Ga", 0.0, 0.3336, 0.5671], ["N", 0.0, 0.5, 0.553], ["N", 0.1667, 0.8333, 0.553], ["N", 0.0, 0.0, 0.553], ["N", 0.1667, 0.3333, 0.553], ["N", 0.3333, 0.6667, 0.553], ["N", 0.3333, 0.1667, 0.553], ["N", 0.5, 0.5, 0.553], ["N", 0.6667, 0.8333, 0.553], ["N", 0.5, 0.0, 0.553], ["N", 0.6667, 0.3333, 0.553], ["N", 0.8333, 0.6667, 0.553], ["N", 0.8333, 0.1667, 0.553], ["Ga", 0.0, 0.5, 0.5093], ["Ga", 0.1667, 0.8333, 0.5093], ["Ga", 0.0, 0.0, 0.5093], ["Ga", 0.1667, 0.3333, 0.5093], ["Ga", 0.3333, 0.6667, 0.5093], ["Ga", 0.3333, 0.1667, 0.5093], ["Ga", 0.5, 0.5, 0.5093], ["Ga", 0.6667, 0.8333, 0.5093], ["Ga", 0.5, 0.0, 0.5093], ["Ga", 0.6667, 0.3333, 0.5093], ["Ga", 0.8333, 0.6667, 0.5093], ["Ga", 0.8333, 0.1667, 0.5093], ["N", 0.1667, 0.6667, 0.4951], ["N", 0.3333, 1.0, 0.4951], ["N", 0.1667, 0.1667, 0.4951], ["N", 0.3333, 0.5, 0.4951], ["N", 0.5, 0.8333, 0.4951], ["N", 0.5, 0.3333, 0.4951], ["N", 0.6667, 0.6667, 0.4951], ["N", 0.8333, 1.0, 0.4951], ["N", 0.6667, 0.1667, 0.4951], ["N", 0.8333, 0.5, 0.4951], ["N", 0.0, 0.8333, 0.4951], ["N", 1.0, 0.3333, 0.4951], ["Ga", 0.1667, 0.6667, 0.4515], ["Ga", 0.3333, 1.0, 0.4515], ["Ga", 0.1667, 0.1667, 0.4515], ["Ga", 0.3333, 0.5, 0.4515], ["Ga", 0.5, 0.8333, 0.4515], ["Ga", 0.5, 0.3333, 0.4515], ["Ga", 0.6667, 0.6667, 0.4515], ["Ga", 0.8333, 1.0, 0.4515], ["Ga", 0.6667, 0.1667, 0.4515], ["Ga", 0.8333, 0.5, 0.4515], ["Ga", 0.0, 0.8333, 0.4515], ["Ga", 1.0, 0.3333, 0.4515], ["N", 0.0, 0.5, 0.4372], ["N", 0.1667, 0.8333, 0.4372], ["N", 0.0, 0.0, 0.4372], ["N", 0.1667, 0.3333, 0.4372], ["N", 0.3333, 0.6667, 0.4372], ["N", 0.3333, 0.1667, 0.4372], ["N", 0.5, 0.5, 0.4372], ["N", 0.6667, 0.8333, 0.4372], ["N", 0.5, 0.0, 0.4372], ["N", 0.6667, 0.3333, 0.4372], ["N", 0.8333, 0.6667, 0.4372], ["N", 0.8333, 0.1667, 0.4372], ["Ga", 0.0, 0.5, 0.3936], ["Ga", 0.1667, 0.8333, 0.3936], ["Ga", 0.0, 0.0, 0.3936], ["Ga", 0.1667, 0.3333, 0.3936], ["Ga", 0.3333, 0.6667, 0.3936], ["Ga", 0.3333, 0.1667, 0.3936], ["Ga", 0.5, 0.5, 0.3936], ["Ga", 0.6667, 0.8333, 0.3936], ["Ga", 0.5, 0.0, 0.3936], ["Ga", 0.6667, 0.3333, 0.3936], ["Ga", 0.8333, 0.6667, 0.3936], ["Ga", 0.8333, 0.1667, 0.3936], ["N", 0.1667, 0.6667, 0.3794], ["N", 0.3333, 1.0, 0.3794], ["N", 0.1667, 0.1667, 0.3794], ["N", 0.3333, 0.5, 0.3794], ["N", 0.5, 0.8333, 0.3794], ["N", 0.5, 0.3333, 0.3794], ["N", 0.6667, 0.6667, 0.3794], ["N", 0.8333, 1.0, 0.3794], ["N", 0.6667, 0.1667, 0.3794], ["N", 0.8333, 0.5, 0.3794], ["N", 0.0, 0.8333, 0.3794], ["N", 1.0, 0.3333, 0.3794], ["H", 0.3333, 1.0, 0.3566], ["H", 0.1667, 0.1667, 0.3566], ["H", 0.3333, 0.5, 0.3566], ["H", 0.5, 0.8333, 0.3566], ["H", 0.6667, 0.6667, 0.3566], ["H", 0.6667, 0.1667, 0.3566], ["H", 0.8333, 0.5, 0.3566], ["H", 0.0, 0.8333, 0.3566], ["H", 1.0, 0.3333, 0.3566], ["Ga", 0.0044, 0.5012, 0.0004], ["Ga", 0.1662, 0.8339, 0.9995], ["Ga", 0.0043, 0.9994, 0.9994], ["Ga", 0.1655, 0.3349, 0.0012], ["Ga", 0.3354, 0.6709, 0.0008], ["Ga", 0.3341, 0.1721, 0.9976], ["Ga", 0.496, 0.5011, 0.9998], ["Ga", 0.665, 0.8331, 0.0009], ["Ga", 0.505, 0.002, 0.9988], ["Ga", 0.6674, 0.3326, 0.0012], ["Ga", 0.8317, 0.667, 0.0007], ["Ga", 0.8371, 0.1705, 0.9987], ["N", 0.1673, 0.6696, 0.0147], ["N", 0.3351, 0.0034, 0.0116], ["N", 0.167, 0.1677, 0.014], ["N", 0.3306, 0.5026, 0.015], ["N", 0.5006, 0.8363, 0.0151], ["N", 0.5009, 0.3357, 0.0138], ["N", 0.665, 0.6654, 0.0143], ["N", 0.8365, 0.0017, 0.0125], ["N", 0.6703, 0.1667, 0.0147], ["N", 0.8363, 0.5016, 0.0134], ["N", 0.0003, 0.8321, 0.0147], ["N", 0.9995, 0.3344, 0.0149], ["Ga", 0.1668, 0.6672, 0.0579], ["Ga", 0.3339, 0.0009, 0.0566], ["Ga", 0.1669, 0.1666, 0.0575], ["Ga", 0.3329, 0.5005, 0.058], ["Ga", 0.4998, 0.834, 0.058], ["Ga", 0.4996, 0.3335, 0.0574], ["Ga", 0.6661, 0.6661, 0.0578], ["Ga", 0.8342, 0.0008, 0.057], ["Ga", 0.6673, 0.1661, 0.0577], ["Ga", 0.834, 0.5003, 0.0575], ["Ga", 0.0003, 0.8333, 0.0579], ["Ga", 0.9996, 0.3332, 0.058], ["N", 0.0, 0.5, 0.0721], ["N", 0.1667, 0.8333, 0.0721], ["N", 0.0, 0.0, 0.0721], ["N", 0.1667, 0.3333, 0.0721], ["N", 0.3333, 0.6667, 0.0721], ["N", 0.3333, 0.1667, 0.0721], ["N", 0.5, 0.5, 0.0721], ["N", 0.6667, 0.8333, 0.0721], ["N", 0.5, 0.0, 0.0721], ["N", 0.6667, 0.3333, 0.0721], ["N", 0.8333, 0.6667, 0.0721], ["N", 0.8333, 0.1667, 0.0721], ["Ga", 0.0, 0.5, 0.1157], ["Ga", 0.1667, 0.8333, 0.1157], ["Ga", 0.0, 0.0, 0.1157], ["Ga", 0.1667, 0.3333, 0.1157], ["Ga", 0.3333, 0.6667, 0.1157], ["Ga", 0.3333, 0.1667, 0.1157], ["Ga", 0.5, 0.5, 0.1157], ["Ga", 0.6667, 0.8333, 0.1157], ["Ga", 0.5, 0.0, 0.1157], ["Ga", 0.6667, 0.3333, 0.1157], ["Ga", 0.8333, 0.6667, 0.1157], ["Ga", 0.8333, 0.1667, 0.1157], ["N", 0.1667, 0.6667, 0.13], ["N", 0.3333, 1.0, 0.13], ["N", 0.1667, 0.1667, 0.13], ["N", 0.3333, 0.5, 0.13], ["N", 0.5, 0.8333, 0.13], ["N", 0.5, 0.3333, 0.13], ["N", 0.6667, 0.6667, 0.13], ["N", 0.8333, 1.0, 0.13], ["N", 0.6667, 0.1667, 0.13], ["N", 0.8333, 0.5, 0.13], ["N", 0.0, 0.8333, 0.13], ["N", 1.0, 0.3333, 0.13], ["Ga", 0.1667, 0.6667, 0.1736], ["Ga", 0.3333, 1.0, 0.1736], ["Ga", 0.1667, 0.1667, 0.1736], ["Ga", 0.3333, 0.5, 0.1736], ["Ga", 0.5, 0.8333, 0.1736], ["Ga", 0.5, 0.3333, 0.1736], ["Ga", 0.6667, 0.6667, 0.1736], ["Ga", 0.8333, 1.0, 0.1736], ["Ga", 0.6667, 0.1667, 0.1736], ["Ga", 0.8333, 0.5, 0.1736], ["Ga", 0.0, 0.8333, 0.1736], ["Ga", 1.0, 0.3333, 0.1736], ["N", 0.0, 0.5, 0.1878], ["N", 0.1667, 0.8333, 0.1878], ["N", 0.0, 0.0, 0.1878], ["N", 0.1667, 0.3333, 0.1878], ["N", 0.3333, 0.6667, 0.1878], ["N", 0.3333, 0.1667, 0.1878], ["N", 0.5, 0.5, 0.1878], ["N", 0.6667, 0.8333, 0.1878], ["N", 0.5, 0.0, 0.1878], ["N", 0.6667, 0.3333, 0.1878], ["N", 0.8333, 0.6667, 0.1878], ["N", 0.8333, 0.1667, 0.1878], ["Ga", 0.0, 0.5, 0.2314], ["Ga", 0.1667, 0.8333, 0.2314], ["Ga", 0.0, 0.0, 0.2314], ["Ga", 0.1667, 0.3333, 0.2314], ["Ga", 0.3333, 0.6667, 0.2314], ["Ga", 0.3333, 0.1667, 0.2314], ["Ga", 0.5, 0.5, 0.2314], ["Ga", 0.6667, 0.8333, 0.2314], ["Ga", 0.5, 0.0, 0.2314], ["Ga", 0.6667, 0.3333, 0.2314], ["Ga", 0.8333, 0.6667, 0.2314], ["Ga", 0.8333, 0.1667, 0.2314], ["N", 0.1667, 0.6667, 0.2457], ["N", 0.3333, 1.0, 0.2457], ["N", 0.1667, 0.1667, 0.2457], ["N", 0.3333, 0.5, 0.2457], ["N", 0.5, 0.8333, 0.2457], ["N", 0.5, 0.3333, 0.2457], ["N", 0.6667, 0.6667, 0.2457], ["N", 0.8333, 1.0, 0.2457], ["N", 0.6667, 0.1667, 0.2457], ["N", 0.8333, 0.5, 0.2457], ["N", 0.0, 0.8333, 0.2457], ["N", 1.0, 0.3333, 0.2457], ["H", 0.3333, 1.0, 0.2684], ["H", 0.1667, 0.1667, 0.2684], ["H", 0.3333, 0.5, 0.2684], ["H", 0.5, 0.8333, 0.2684], ["H", 0.6667, 0.6667, 0.2684], ["H", 0.6667, 0.1667, 0.2684], ["H", 0.8333, 0.5, 0.2684], ["H", 0.0, 0.8333, 0.2684], ["H", 1.0, 0.3333, 0.2684], ["O", 0.613, 0.66, 0.7568], ["O", 0.0736, 0.6066, 0.796], ["Ta", 0.4349, 0.6479, 0.7591], ["Ta", 0.3285, 0.0262, 0.6928], ["O", 0.5054, 0.8405, 0.7679], ["Ta", 0.4568, 0.9849, 0.7656], ["O", 0.4711, 0.3957, 0.907], ["O", 0.9302, 0.4779, 0.8522], ["O", 0.9871, 0.9567, 0.6678], ["O", 0.7391, 0.6726, 0.8525], ["O", 0.8073, 0.648, 0.7885], ["Ti", 0.5369, 0.8562, 0.6908], ["O", 0.952, 0.1736, 0.9009], ["O", 0.9846, 0.4669, 0.6663], ["O", 0.4489, 0.4688, 0.6674], ["O", 0.5423, 0.0172, 0.9584], ["O", 0.868, 0.1753, 0.6651], ["O", 0.4142, 0.1289, 0.7767], ["O", 0.8581, 0.2041, 0.9572], ["Ti", 0.7432, 0.614, 0.7448], ["O", 0.6672, 0.0707, 0.81], ["O", 0.2259, 0.2545, 0.8298], ["O", 0.3322, 0.7292, 0.9069], ["O", 0.6751, 0.9846, 0.9133], ["O", 0.2166, 0.6894, 0.8454], ["Ta", 0.9842, 0.3276, 0.6885], ["O", 0.8797, 0.8712, 0.9063], ["Ta", 0.4141, 0.2831, 0.7601], ["Ta", 0.8612, 0.7557, 0.8211], ["Ti", 0.4413, 0.2414, 0.8798], ["O", 0.6702, 0.3111, 0.9611], ["O", 0.4446, 0.4914, 0.9607], ["O", 0.5047, 0.3892, 0.8532], ["Ta", 0.1448, 0.3146, 0.749], ["O", 0.8961, 0.6799, 0.6653], ["O", 0.8379, 0.3563, 0.7951], ["O", 0.4486, 0.6802, 0.7128], ["O", 0.4076, 0.9605, 0.7249], ["Ti", 0.3228, 0.6483, 0.8682], ["Ti", 0.5407, 0.8061, 0.9296], ["O", 0.9026, 0.543, 0.748], ["O", 0.8328, 0.6787, 0.959], ["O", 0.0553, 0.8192, 0.8272], ["Ti", 0.7788, 0.3639, 0.7565], ["O", 0.3306, 0.6529, 0.6642], ["Ta", 0.3795, 0.4416, 0.8275], ["Ta", 0.0022, 0.8235, 0.6924], ["O", 0.7261, 0.0145, 0.8567], ["O", 0.0913, 0.3744, 0.781], ["Ta", 0.6627, 0.1806, 0.9348], ["O", 0.6334, 0.8279, 0.6644], ["Ta", 0.0211, 0.33, 0.9298], ["O", 0.8288, 0.8992, 0.8107], ["O", 0.6466, 0.1359, 0.7554], ["O", 0.4576, 0.3899, 0.7953], ["Ti", 0.535, 0.3729, 0.6875], ["Ti", 0.3236, 0.5225, 0.6877], ["Ta", 0.1744, 0.6679, 0.9346], ["O", 0.1011, 0.7339, 0.7143], ["Ti", 0.335, 0.348, 0.9378], ["O", 0.3319, 0.7016, 0.9601], ["Ta", 0.8428, 0.0764, 0.8184], ["O", 0.0443, 0.5049, 0.959], ["O", 0.6341, 0.8119, 0.9611], ["O", 0.2157, 0.4451, 0.8536], ["O", 0.4748, 0.9687, 0.6687], ["O", 0.3939, 0.9181, 0.8117], ["O", 0.2121, 0.1948, 0.7618], ["O", 0.6808, 0.9657, 0.7163], ["O", 0.4715, 0.8237, 0.8601], ["O", 0.968, 0.0525, 0.8562], ["O", 0.4656, 0.588, 0.8582], ["Ta", 0.5358, 0.9955, 0.8419], ["O", 0.1491, 0.3291, 0.9598], ["O", 0.7483, 0.5198, 0.8936], ["O", 0.141, 0.8041, 0.9574], ["O", 0.6555, 0.3545, 0.6652], ["O", 0.4384, 0.2318, 0.7177], ["O", 0.5374, 0.188, 0.9094], ["O", 0.1726, 0.999, 0.7118], ["O", 0.093, 0.5056, 0.9062], ["O", 0.3547, 0.4373, 0.7424], ["O", 0.6467, 0.5161, 0.7109], ["O", 0.3813, 0.5738, 0.7991], ["O", 0.5804, 0.693, 0.9073], ["O", 0.8669, 0.1033, 0.7762], ["Ti", 0.1866, 0.7789, 0.8128], ["Ti", 0.1147, 0.6732, 0.7499], ["O", 0.84, 0.3292, 0.9121], ["O", 0.1611, 0.3554, 0.6657], ["O", 0.1907, 0.3382, 0.907], ["O", 0.9742, 0.2581, 0.8338], ["O", 0.3247, 0.2037, 0.9575], ["Ti", 0.8247, 0.9947, 0.8896], ["Ta", 0.9646, 0.8122, 0.9352], ["Ta", 0.1273, 0.2387, 0.8665], ["O", 0.4851, 0.119, 0.8566], ["O", 0.8735, 0.7702, 0.7248], ["O", 0.1934, 0.8808, 0.6656], ["O", 0.6335, 0.3934, 0.7582], ["O", 0.3736, 0.1751, 0.6647], ["O", 0.2264, 0.8419, 0.7714], ["Ti", 0.9913, 0.4313, 0.8162], ["O", 0.2523, 0.1697, 0.8806], ["O", 0.0266, 0.6943, 0.9105], ["O", 0.9897, 0.1855, 0.7236], ["Ti", 0.899, 0.5018, 0.8906], ["Ti", 0.6003, 0.5622, 0.8828], ["Ti", 0.7961, 0.11, 0.7391], ["O", 0.1589, 0.4415, 0.714], ["O", 0.8476, 0.2979, 0.7226], ["O", 0.2515, 0.6295, 0.7515], ["O", 0.0222, 0.968, 0.9594]]}, "definitions": "The barrier for holes is the channel's valence edge less the insulator's, and that for electrons is the insulator's conduction edge less the channel's. By our own rule, the glass's valence edge passes over one filled level for every 20 anions, which in oxides usually puts it 0.2 to 0.7 eV under the highest, and with nitrogen can put it further. Its conduction edge passes over up to as many empty levels that are spread over fewer than ten atoms.", "notes_on_the_results": {"known_limit": "Against 12 measured cases on GaN and SiC, ten of this method's conduction edges were within about 0.8 eV, as often high as low. MgO's was about 3 eV too low, and that of an oxide of Al and Ti 1.5 eV too high. So a change in the barrier for electrons between insulators was no better than predicting none. "}, "run_times": ["r²SCAN and HSE06 on the channel's crystal (4 atoms): 11 s on 16 vCPUs (Intel Xeon).", "melt, quench and vibrations of the glass with PET-MAD, 6 runs (104 atoms): 1,567 to 2,513 s each on 4 vCPUs (AMD EPYC).", "r²SCAN relaxation of the glass in the DFT code, 6 runs (104 atoms): 155 to 322 s each on 16 vCPUs (AMD EPYC, Intel Xeon).", "levels of the glass in the DFT code, once with HSE06 and twice with dielectric-dependent PBE0, 6 runs (104 atoms): 269 to 443 s each on 16 vCPUs (AMD EPYC, Intel Xeon).", "melt and quench of the insulator on the channel with PET-MAD, 10 runs (281 atoms): 1,079 to 3,515 s each on 16 vCPUs (AMD EPYC).", "r²SCAN relaxation of the stack in the DFT code, 10 runs (371 atoms): 347 to 838 s each on 16 vCPUs (AMD EPYC, Intel Xeon)."]}